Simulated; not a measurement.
{"formula": "V6ZnAl5", "space_group": "Immm", "property": "relaxed structure and formation energy", "method": {"name": "r²SCAN", "program": "dft", "known_error": "On magnetic metals in our tests, it missed measured formation enthalpies by 0.08 eV per atom and volumes by 2% on average. Its competing phases and elements may have used any of our builds. Put on one zero, their energies agreed within 0.13 meV per atom in nine of ten, but about one magnetic run in fifty ended in another state."}, "notes": ["A learned potential took the relaxation's first steps, and DFT finished it. No distortion of lower symmetry was looked for, except any that an order of spins or orbitals brings, so the crystal may be unstable against one.", "In our tests the cohesive energies of 22 transition metals missed by 0.4 eV per atom on average, and a compound carries its elements' errors in proportion.", "The states at the Fermi level are averaged over about 0.1 eV.", "A label such as V1 counts that element's sites, in the structure's order.", "The formation energy is relative to bcc V, hcp Zn and fcc Al.", "Our list of phases has no other structure of this formula, so none was compared.", "r²SCAN can give a metal moments that are too large, or that the real one lacks, and can choose the wrong order.", "r²SCAN's large moments on V made several metals' volumes over 5% too large in our tests."], "values": {"formation_energy_eV_per_atom": -0.307, "energy_above_hull_meV_per_atom": 10, "cohesive_energy_eV_per_atom": 4.26, "band_gap_eV": 0.0, "states_at_fermi_level_per_eV_per_atom": 0.26, "unenhanced_sommerfeld_coefficient_mJ_per_K2_per_mol_of_atoms": 0.62, "density_g_per_cm3": 4.81, "volume_Å3_per_atom": 14.56, "magnetic_order": "antiferromagnetic", "kind_of_order_is_decided_in_this_method": true, "net_moment_μB_per_formula_unit": 0.0, "dimensions_of_bonding": 3, "is_polar": false, "nearest_neighbours_Å": {"Zn–Al": 2.64, "V–Al": 2.65}, "neighbours": {"V1": "6 Al (2 at 2.65, 2 at 2.68 and 2 at 2.82 Å), 4 V at 2.71 Å and 2 Zn at 2.93 Å [cuboctahedron]", "V2": "7 Al at 2.66 to 2.90 Å, 4 V (2 at 2.68 and 2 at 2.71 Å) and 1 Zn at 2.71 Å [cuboctahedron]", "Zn": "4 Al at 2.64 Å and 8 V (4 at 2.71 and 4 at 2.93 Å) [cuboctahedron]", "Al1": "8 V (4 at 2.66 and 4 at 2.82 Å) and 4 Al at 2.73 Å [cuboctahedron]", "Al2": "2 Zn at 2.64 Å, 8 V (2 at 2.68, 2 at 2.70 and 4 at 2.90 Å) and 2 Al at 2.73 Å [cuboctahedron]", "Al3": "8 V (2 at 2.65, 2 at 2.66 and 4 at 2.85 Å) and 4 Al at 2.73 Å [cuboctahedron]"}, "lowest_mixture_of_other_formulas": [{"formula": "VAl", "space_group": "P2_1/m", "share_of_atoms": 0.806, "formation_energy_eV_per_atom": -0.351, "structure_is_from": "OQMD"}, {"formula": "V2Zn3", "space_group": "I4/mmm", "share_of_atoms": 0.139, "formation_energy_eV_per_atom": -0.134, "structure_is_from": "Alexandria"}, {"formula": "V3Al", "space_group": "Fm-3m", "share_of_atoms": 0.056, "formation_energy_eV_per_atom": -0.278, "structure_is_from": "our own calculations"}], "energy_above_that_mixture_meV_per_atom": 10}, "structure": {"cell": {"a": 4.102, "b": 8.071, "c": 10.557}, "sites": [["V", "4g", 0, 0.2595, 0], ["V", "8l", 0, 0.2458, 0.332], ["Zn", "2b", 0, 0.5, 0.5], ["Al", "2c", 0.5, 0.5, 0], ["Al", "4i", 0, 0, 0.1581], ["Al", "4j", 0.5, 0, 0.3287]], "relaxed_in": "r²SCAN", "before_relaxation": {"source": "a calculated one from the Alexandria database", "space_group": "Immm", "cell": {"a": 3.894, "b": 8.169, "c": 10.659}, "sites": [["V", "4g", 0, 0.2555, 0], ["V", "8l", 0, 0.2474, 0.332], ["Zn", "2b", 0, 0.5, 0.5], ["Al", "2c", 0.5, 0.5, 0], ["Al", "4i", 0, 0, 0.1606], ["Al", "4j", 0.5, 0, 0.3306]]}}, "notes_on_the_results": {"notes": ["The hull is built from a list of measured and predicted phases of these elements, in the same method. Most of those were relaxed by a learned potential and then loosely by DFT, which in a few left the potential's cell as it was. Where a further search of such a phase's structure and magnetic order ended lower and lowers the hull, that result counts."]}, "run_times": {"relaxation_and_ground_state": ["The learned potential PET-OMat, first guess at the structure, which DFT may not use (12 atoms): 18 s on 4 vCPUs (AMD EPYC).", "r²SCAN single point, 4 runs (12 atoms): from 11 s to 18 s (both of those: 72 k-points, spin-polarised) on 4 vCPUs (AMD EPYC), summing to 53 s.", "r²SCAN single point, 35 runs: from 7 s (12 atoms, 640 k-points) to 23 s (12 atoms, 540 k-points, spin-polarised) on 16 vCPUs (AMD EPYC), summing to 8.4 min.", "r²SCAN relaxation, 7 runs (12 atoms, 288 k-points): from 6 s (2 steps) to 32 s (spin-polarised, 7 steps) on 16 vCPUs (AMD EPYC), summing to 2.1 min.", "r²SCAN single point with band energies (12 atoms, 540 k-points, bands at 192 k-points, spin-polarised): 38 s on 16 vCPUs (AMD EPYC).", "Together these used 3.1 vCPU-hours."]}}